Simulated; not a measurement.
{"formula": "Fe5O7", "space_group": "Cm", "property": "electric field gradients and quadrupole couplings", "method": {"name": "r²SCAN+U (U = 2.5 eV on Fe)", "program": "dft", "known_error": "In our tests on 74 crystals, none a known magnet or with a U, 83 quadrupole couplings lay typically 10% from the measured ones, but small ones can be far off, and in four salts with nearly degenerate d orbitals Fe's Mössbauer splittings were mostly 1.6 to 3 times too large."}, "notes": ["The gradients are for atoms at rest. Vzz is the tensor's principal value of largest size. A coupling is the size of eQVzz/h, for the isotope's tabulated quadrupole moment Q (Stone, IAEA, INDC(NDS)-0833, 2021). A site's number counts its element's sites in the structure's order.", "The gradients are those of the magnetic state, whose order, uneven filling of the orbitals or slight distortion can give a site a gradient or an asymmetry that the structure's symmetry forbids. Where it makes a site's atoms differ, the largest is given. An NQR line leaves out the hyperfine field of that order, which would split it.", "The remaining notes are on the crystal's structure and ground state.", "In our tests on oxides, the gap in r²SCAN with a U missed measured ones by 0.5 eV on average, and was about as often too wide as too narrow.", "r²SCAN+U can choose the wrong magnetic order, or give one to a crystal that really has none.", "With a U, an order of the d orbitals can distort a crystal far more than it really does."], "caution": "Some of these results are doubtful; see the notes after them.", "values": {"sites": {"Fe1": {"Vzz_1e21_V_per_m2": -3.0, "asymmetry": 0.51}, "Fe2": {"Vzz_1e21_V_per_m2": -1.63, "asymmetry": 0.97}, "Fe3": {"Vzz_1e21_V_per_m2": -2.15, "asymmetry": 0.61}, "Fe4": {"Vzz_1e21_V_per_m2": 4.11, "asymmetry": 0.65}, "Fe5": {"Vzz_1e21_V_per_m2": 21.4, "asymmetry": 0.37}, "O1": {"Vzz_1e21_V_per_m2": 2.84, "asymmetry": 0.28, "Vzz_axis": "at 33° to its shortest bond (to Fe)", "isotope": "17O", "quadrupole_coupling_size_MHz": 1.76, "highest_NQR_line_MHz": 0.52}, "O2": {"Vzz_1e21_V_per_m2": -3.64, "asymmetry": 0.58, "Vzz_axis": "along b", "isotope": "17O", "quadrupole_coupling_size_MHz": 2.25, "highest_NQR_line_MHz": 0.639}, "O3": {"Vzz_1e21_V_per_m2": -0.89, "asymmetry": 0.71, "Vzz_axis": "towards a neighbouring Fe", "isotope": "17O", "quadrupole_coupling_size_MHz": 0.554, "highest_NQR_line_MHz": 0.154}, "O4": {"Vzz_1e21_V_per_m2": -0.3, "asymmetry": 0.74, "Vzz_axis": "at 85° to its shortest bond (to Fe)", "isotope": "17O", "quadrupole_coupling_size_MHz": 0.186, "highest_NQR_line_MHz": 0.051}, "O5": {"Vzz_1e21_V_per_m2": -7.48, "asymmetry": 0.08, "Vzz_axis": "at 90° to its shortest bond (to Fe)", "isotope": "17O", "quadrupole_coupling_size_MHz": 4.63, "highest_NQR_line_MHz": 1.39}, "O6": {"Vzz_1e21_V_per_m2": -6.32, "asymmetry": 0.15, "Vzz_axis": "at 82° to its shortest bond (to Fe)", "isotope": "17O", "quadrupole_coupling_size_MHz": 3.91, "highest_NQR_line_MHz": 1.17}, "O7": {"Vzz_1e21_V_per_m2": -3.47, "asymmetry": 0.22, "Vzz_axis": "towards a neighbouring Fe", "isotope": "17O", "quadrupole_coupling_size_MHz": 2.15, "highest_NQR_line_MHz": 0.638}}}, "structure": {"cell": {"a": 9.618, "b": 2.882, "c": 8.766, "beta": 105.06}, "sites": [["Fe", "2a", 0, 0, 0], ["Fe", "2a", 0.1067, 0, 0.4028], ["Fe", "2a", 0.2171, 0, 0.826], ["Fe", "2a", 0.4116, 0, 0.5965], ["Fe", "2a", 0.8072, 0, 0.2221], ["O", "2a", 0.062, 0, 0.6267], ["O", "2a", 0.1435, 0, 0.1955], ["O", "2a", 0.369, 0, 0.0422], ["O", "2a", 0.4572, 0, 0.3697], ["O", "2a", 0.6069, 0, 0.9083], ["O", "2a", 0.7632, 0, 0.4692], ["O", "2a", 0.844, 0, 0.7705]], "relaxed_in": "r²SCAN+U (U = 2.5 eV on Fe)", "starting_structure": "a calculated one from the Materials Project"}, "ground_state": {"method": "r²SCAN+U", "program": "dft", "energy_above_hull_meV_per_atom": 126, "magnetic_order": "ferrimagnetic"}, "notes_on_the_results": {"notes": ["By Löwdin's projections, O2's p orbital along the axis of Vzz holds 1.79 electrons, and the two across it 1.71 each on average; O5's p orbital along the axis of Vzz holds 1.84 electrons, and the two across it 1.69 each on average; O6's p orbital along the axis of Vzz holds 1.82 electrons, and the two across it 1.70 each on average. These counts move charge from anions to cations, so they compare only between sites with like neighbours, and to about 0.03 electron. So small an imbalance says little about the gradient.", "Where the asymmetry is near 1, Vzz's sign and axis say little.", "The remaining notes are on the crystal's structure and ground state.", "The crystal's relaxation began in space group C2/m with 12 atoms in the primitive cell, and didn't keep that symmetry.", "The electrons with a U may settle in several states, and this is the lowest that a search found in this cell."]}, "run_times": {"this_property": ["r²SCAN+U single point with electric field gradients (12 atoms, 960 k-points, spin-polarised): 2.1 min on 16 vCPUs (Intel Xeon).", "r²SCAN+U single point (12 atoms, 960 k-points, spin-polarised): 73 s on 16 vCPUs (AMD EPYC).", "Together these used 54 vCPU-minutes."]}}